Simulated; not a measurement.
{"formula": "Hf2NbGa", "space_group": "P4/mmm", "property": "Bader charges", "method": {"name": "r²SCAN, with Bader's analysis of the density", "program": "our DFT code", "known_error": "In our tests on over 100 crystals, our DFT code's and VASP's mean charges of an element differed by 0.01 e in the median, and by about 0.3 e at most, in perchlorates, where our DFT code's match a calculation with all the electrons."}, "notes": ["A Bader charge is not an oxidation state: in a salt it's usually smaller, and in an alloy it also counts how the atoms share the space.", "Our own script averages the atoms' charges, and gives any maximum of the density on a bond between two like atoms of a non-metal or metalloid to those atoms.", "Electrons between the atoms, as in an electride, count as an atom's unless the density has a maximum there.", "The values leave out spin–orbit coupling."], "values": {"mean_charges_e": {"Hf": 0.86, "Nb": -0.55, "Ga": -1.18}, "mean_basin_volumes_Å3": {"Hf": 17.0, "Nb": 21.1, "Ga": 21.4}}, "structure": {"cell": {"a": 3.458, "c": 6.396}, "sites": [["Hf", "2g", 0, 0, 0.2506], ["Nb", "1c", 0.5, 0.5, 0], ["Ga", "1d", 0.5, 0.5, 0.5]], "relaxed_in": "r²SCAN", "starting_structure": "a calculated one from the Alexandria database"}, "ground_state": {"method": "r²SCAN", "program": "our DFT code", "energy_above_hull_meV_per_atom": 92, "magnetic_order": "none"}, "run_times": {"this_property": ["Our DFT code, r²SCAN single point with Bader charges (4 atoms, 2,744 k-points): 24 s on 4 vCPUs (AMD EPYC)."]}}